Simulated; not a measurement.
{"formula": "BiTeSe", "space_group": "C2/m", "property": "Seebeck coefficient against doping and temperature", "of": {"carriers": "holes"}, "method": {"name": "Boltzmann equation at a constant relaxation time, on r²SCAN's bands with spin–orbit coupling and without rVV10", "program": "The DFT code and BoltzTraP2 26.3.1", "known_error": "In our tests on 18 doped crystals with gaps under 1 eV in r²SCAN, it missed 76 measured coefficients by 24 μV/K in the median, and nine in ten by under 100."}, "notes": ["BoltzTraP2 interpolated the bands from 658 k-points that symmetry leaves distinct, and misses further points near the edges by about 5 meV.", "Each mass is that of one parabolic band with as many holes and the same conductivity or Seebeck coefficient. Those are of the holes alone, and count the undoped crystal's own among them.", "The values without an axis are for grains of all orientations side by side. In so low a symmetry the axes are the conductivity's principal ones, which are found anew at each doping and temperature.", "While one sign of carrier conducts, the coefficient depends on how the relaxation time changes with energy, and not on its length. The second set of values has scattering in proportion to the density of states, which in doped crystals missed measurements by more, nearly always falling short, and sometimes had the wrong sign.", "The highest power factor is sought among the dopings of 10¹⁷ to 10²¹ per cm³ that give the coefficient the carriers' own sign, and leave the Fermi level within 0.5 eV of the gap.", "Doping only moves the Fermi level in the static crystal's bands, which is crude at 10²¹ per cm³. Phonon drag and polarons are left out, and whether the crystal can be so doped or so heated isn't calculated.", "The remaining notes are on the crystal's structure and ground state.", "The ground state's two gaps alone don't show whether spin–orbit coupling has inverted the bands.", "Without spin–orbit coupling, the gap in r²SCAN+rVV10 of a compound of Pb, Bi or Po can be far wider than the real one, as it is in PbTe and Bi₂Te₃.", "With spin–orbit coupling a gap in r²SCAN+rVV10 is usually too narrow, unless the bands are inverted, so it needn't be nearer the real one than the gap without."], "caution": "Some of these results are doubtful; see the notes after them.", "structure": {"cell": {"a": 15.95, "b": 4.333, "c": 5.95, "beta": 106.44}, "sites": [["Bi", "4i", 0.1621, 0, 0.2492], ["Te", "4i", 0.4809, 0, 0.7525], ["Se", "4i", 0.2086, 0, 0.7227]], "relaxed_in": "r²SCAN+rVV10", "starting_structure": "a calculated one from the Alexandria database"}, "values": {"net_doping_per_cm3": [1e+18, 1e+19, 1e+20, 1e+21], "seebeck_coefficient_microvolt_per_K": {"300 K": [440, 267, 125, 48], "600 K": [71, 264, 214, 86], "900 K": [1, 45, 218, 116]}, "seebeck_coefficient_with_scattering_by_density_of_states_microvolt_per_K": {"300 K": [293, 127, 46, -17], "600 K": [78, 174, 101, 5], "900 K": [19, 42, 119, 33]}, "seebeck_coefficient_by_axis_microvolt_per_K": {"best conducting": {"300 K": [426, 254, 120, 63], "600 K": [-5, 218, 192, 99], "900 K": [-111, -69, 160, 126]}, "second": {"300 K": [450, 276, 128, 21], "600 K": [136, 298, 229, 58], "900 K": [127, 161, 255, 92]}, "third": {"300 K": [483, 300, 138, 70], "600 K": [237, 350, 249, 109], "900 K": [225, 251, 290, 137]}}, "conductivity_over_relaxation_time_1e18_per_ohm_m_s": {"300 K": [0.13, 1.2, 10, 54], "600 K": [0.81, 1.2, 7.9, 48], "900 K": [3.7, 3.7, 6.9, 42]}, "conductivity_over_relaxation_time_by_axis_1e18_per_ohm_m_s": {"best conducting": {"300 K": [0.23, 2.0, 16, 65], "600 K": [1.4, 1.9, 12, 58], "900 K": [6.4, 6.3, 9.5, 51]}, "second": {"300 K": [0.12, 1.1, 9.8, 63], "600 K": [0.77, 1.2, 8.1, 55], "900 K": [3.2, 3.4, 7.4, 46]}, "third": {"300 K": [0.046, 0.46, 4.6, 35], "600 K": [0.32, 0.54, 4.0, 33], "900 K": [1.4, 1.6, 3.9, 30]}}, "undoped_seebeck_coefficient_microvolt_per_K": {"300 K": 96, "600 K": 34, "900 K": -4}, "undoped_seebeck_coefficient_with_scattering_by_density_of_states_microvolt_per_K": {"300 K": 144, "600 K": 57, "900 K": 16}, "undoped_seebeck_coefficient_by_axis_microvolt_per_K": {"best conducting": {"300 K": 171, "600 K": -43, "900 K": -116}, "second": {"300 K": -7, "600 K": 103, "900 K": 122}, "third": {"300 K": 92, "600 K": 209, "900 K": 222}}, "undoped_conductivity_over_relaxation_time_1e18_per_ohm_m_s": {"300 K": 0.019, "600 K": 0.8, "900 K": 3.7}, "undoped_conductivity_over_relaxation_time_by_axis_1e18_per_ohm_m_s": {"best conducting": {"300 K": 0.03, "600 K": 1.4, "900 K": 6.4}, "second": {"300 K": 0.021, "600 K": 0.75, "900 K": 3.2}, "third": {"300 K": 0.0075, "600 K": 0.3, "900 K": 1.4}}, "undoped_carriers_of_each_sign_per_cm3": {"300 K": 8.6e+16, "600 K": 5e+18, "900 K": 2.9e+19}, "fermi_level_below_the_valence_band_top_eV": {"300 K": [-0.05, 0.01, 0.1, 0.26], "600 K": [-0.11, -0.07, 0.05, 0.24], "900 K": [-0.12, -0.11, -0.01, 0.21]}, "conductivity_mass_in_electron_masses": {"300 K": [0.22, 0.23, 0.28, 0.52], "600 K": [0.32, 0.32, 0.36, 0.58], "900 K": [0.45, 0.45, 0.47, 0.67]}, "seebeck_mass_in_electron_masses": {"300 K": [0.7, 0.78, 1.0, 1.6], "600 K": [1.1, 1.1, 1.2, 1.5], "900 K": [1.3, 1.3, 1.3, 1.4]}, "highest_power_factor_over_relaxation_time_1e10_W_per_m_K2_s": {"300 K": 16, "600 K": 43, "900 K": 63}, "doping_at_that_power_factor_per_cm3": {"300 K": 1e+20, "600 K": 3e+20, "900 K": 5e+20}, "seebeck_coefficient_at_that_power_factor_microvolt_per_K": {"300 K": 109, "600 K": 141, "900 K": 153}, "gap_of_these_bands_eV": 0.24}, "ground_state": {"method": "r²SCAN+rVV10", "program": "dft", "energy_above_hull_meV_per_atom": 52, "magnetic_order": "none"}, "notes_on_the_results": {"notes": ["The undoped crystal's own electrons and holes change the coefficient by 10 μV/K or more up to 10¹⁹ per cm³ at 600 K and up to 10²⁰ at 900 K, and the second set's often at heavier doping and lower temperature too. Those values hang on the gap, and on giving electrons and holes the same relaxation time. r²SCAN usually makes a gap too narrow. HSE06 gives these bands a gap of 0.33 eV.", "The bands have a gap of 0.24 eV, against a gap of 0.39 eV without spin–orbit coupling.", "Within 0.3 eV of their top, the valence bands have maxima at the zone-boundary point k = (1, 0, −0.5) (one valley), at a point near k = (0, 0.29, 0.5) (2 valleys, 0.03 eV lower), at Γ (one valley, 0.04 eV lower) and at a point near k = (0.8, 0.15, 0.14) (2 valleys, 0.23 eV lower). Here k is in the reciprocal axes of the conventional cell. Valleys with a barrier of under 15 meV between them count as one.", "The undoped values hang on the gap, and the coefficient above all on the assumption that electrons and holes have the same relaxation time. At 900 K the two sets disagree even in its sign, so the bands alone don't settle it. At 300 K they hold only for a perfect crystal, since a real one's defects can outnumber so few carriers."]}, "run_times": {"this_property": ["r²SCAN single point, 2 runs (6 atoms): 4 s (48 k-points) and 12 s (200 k-points) on 4 vCPUs (AMD EPYC).", "r²SCAN single point with band energies (6 atoms, 120 k-points, bands at 184 k-points): 9 s on 16 vCPUs (AMD EPYC).", "r²SCAN single point with band energies, 4 runs (6 atoms, 120 k-points): from 11 s (bands at 30 k-points) to 15 s (bands at 71 k-points) on 4 vCPUs (AMD EPYC), summing to 52 s.", "r²SCAN+SOC single point with band energies, 4 runs (6 atoms, 120 k-points): from 15 s (bands at 58 k-points) to 56 s (bands at 274 k-points) on 16 vCPUs (AMD EPYC), summing to 2.2 min.", "BoltzTraP2, band interpolation and Boltzmann transport (6 atoms, 6 bands, 658 irreducible k-points): 37 s on 4 vCPUs (AMD EPYC).", "BoltzTraP2, band interpolation and search for valleys (6 atoms, 6 bands, 658 irreducible k-points): 31 s on 4 vCPUs (AMD EPYC).", "Together these used 47 vCPU-minutes."]}}